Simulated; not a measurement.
{"formula": "K2PbCdF6", "space_group": "P2_1/c", "property": "orbital make-up of the electronic states", "method": {"name": "r²SCAN, with Löwdin's projections of the states", "program": "our DFT code", "known_error": "In our tests on 61 crystals, our DFT code and VASP agreed within 0.05 eV on a centre and 1 point on a share nine times in ten, but another choice of orbitals often changes a share by 10 to 60% of itself, and typically moves a centre by 0.1 eV, or by 0.3 for an early metal's d and 0.7 for a metal's p."}, "notes": ["Our DFT code projects the states on free atoms' orbitals, made orthogonal by Löwdin's method, and our own script averages over energy, so counts and shares are approximate.", "A shell's centre is the mean energy of the middle 80% of its filled states, over all its element's atoms, and its marks are the means around their 10% and 90% points. Its count includes its share of the bonds, so a formally empty shell has one too.", "What a shell has below the lowest energy that is counted, as in the 2s bands of N, O and F, is left out, so its count can be short.", "In our tests against measurement (in arXiv:1505.05245 and arXiv:2007.11150), r²SCAN put the d states of Zn and Cd 1.6 to 3.2 eV too high.", "Energies are from the valence-band top, and states are counted down to −12 eV, or −17 for K 3p, Pb 6s and Cd 4d. A shell may have gaps between its marks, so its centre is a mean and needn't be a level. Weight in a distant band can pull a mark far out, and the centre too.", "The shares of the highest filled and the lowest empty state are means over any states that are degenerate with them. Those within 0.3 eV can differ, since a flatter band nearby can outweigh that state.", "These states are calculated without spin–orbit coupling, which would split Pb 6p.", "The remaining notes are on the crystal's structure and ground state.", "Without spin–orbit coupling, the gap in r²SCAN of a halide of Tl or Pb is typically about 10% too narrow.", "With spin–orbit coupling a gap in r²SCAN is usually too narrow, so it needn't be nearer the real one than the gap without."], "caution": "Some of these results are doubtful; see the notes after them.", "structure": {"cell": {"a": 6.228, "b": 6.441, "c": 10.786, "beta": 124.75}, "sites": [["K", "4e", 0.2685, 0.0541, 0.7509], ["Pb", "2a", 0, 0, 0], ["Cd", "2d", 0.5, 0, 0.5], ["F", "4e", 0.1546, 0.0453, 0.2625], ["F", "4e", 0.271, 0.6957, 0.0562], ["F", "4e", 0.3691, 0.2163, 0.0598]], "relaxed_in": "r²SCAN", "starting_structure": "a calculated one from the Alexandria database"}, "values": {"filled_shells": {"K 3p": {"electrons_per_atom": 6.0, "centre_eV": -11.44, "lower_mark_eV": -11.5, "upper_mark_eV": -11.4}, "Pb 6s": {"electrons_per_atom": 1.9, "centre_eV": -4.76, "lower_mark_eV": -7.1, "upper_mark_eV": -0.3}, "Pb 6p": {"electrons_per_atom": 0.7, "centre_eV": -3.46, "lower_mark_eV": -5.5, "upper_mark_eV": -2.4}, "Cd 4d": {"electrons_per_atom": 9.9, "centre_eV": -5.96, "lower_mark_eV": -6.5, "upper_mark_eV": -3.6}, "F 2p": {"electrons_per_atom": 5.7, "centre_eV": -2.74, "lower_mark_eV": -4.5, "upper_mark_eV": -1.9}}, "shares_within_0.3_eV_of_the_valence_band_top_percent": {"F 2p": 64, "Pb 6s": 29, "Cd 4d": 5, "the rest": 2}, "shares_within_0.3_eV_of_the_conduction_band_bottom_percent": {"Pb 6p": 39, "F 2p": 9, "Pb 6s": 1, "the rest": 51}, "shares_of_the_highest_filled_state_percent": {"F 2p": 64, "Pb 6s": 28, "Cd 4d": 6, "the rest": 2}, "shares_of_the_lowest_empty_state_percent": {"Pb 6p": 40, "F 2p": 8, "the rest": 52}}, "ground_state": {"method": "r²SCAN", "program": "our DFT code", "energy_above_hull_meV_per_atom": 17, "magnetic_order": "none"}, "notes_on_the_results": {"notes": ["The highest energy at which K 3p holds most of the states is −11.36 eV, and the next band begins 4.10 eV above that.", "The rest of the states lies in shells that aren't named, such as most elements' outer s, or in no orbital, as between the atoms. At the conduction-band bottom it is so large that the named shells are a poor description. Most metals' empty p shells aren't projected on, so their neighbours' counts and shares take in part of that weight."]}, "run_times": {"this_property": ["Our DFT code, r²SCAN single point with density of states (20 atoms, 48 k-points, 567-point k-mesh for the density of states): 59 s on 16 vCPUs (Intel Xeon)."]}}